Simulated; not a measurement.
{"formula": "Y2Mo4O15", "space_group": "P2_1/c", "property": "point defect", "of": {"defect": "Nb on Mo's site", "site": ["Mo", "4e", 0.1196, 0.0962, 0.1551]}, "method": {"name": "r²SCAN supercell at one k-point, searched from several starting structures in PBEsol, relaxed in VASP, given its energies by single points in our DFT code, corrected for its size, and set against HSE06's band edges", "program": "VASP 6.6.1 for the supercells' structures, with our DFT code for their energies, our DFT code for the band edges and the permittivity, and pydefect 0.10.1 for the correction", "known_error": "Twenty-four acceptors' levels were 0.26 eV from measured ones on average, and mostly too deep; formation energies were 0.5 eV off for Schottky and Frenkel pairs, nearly all in halides, and a like calculation of neutral oxygen vacancies was 0.8 eV off. All those tests but the oxygen vacancies' had VASP's energies for the supercells, and not our DFT code's. The cells weren't relaxed again in our DFT code, which would usually change the energies only slightly. A capture's relaxation and emission peak are more sensitive to that."}, "notes": ["The remaining notes are on the crystal's structure and ground state.", "In a wide-gap oxide of Ti, V, Nb, Ta, Mo or W, the gap in r²SCAN is typically 0 to 15% below the measured edge of absorption, by our tests."], "caution": "Some of these results are doubtful; see the notes after them.", "structure": {"cell": {"a": 6.818, "b": 9.605, "c": 10.587, "beta": 105.27}, "sites": [["Y", "4e", 0.2892, 0.0231, 0.7246], ["Mo", "4e", 0.1196, 0.0962, 0.1551], ["Mo", "4e", 0.4195, 0.7435, 0.9893], ["O", "2a", 0, 0, 0], ["O", "4e", 0.0523, 0.0292, 0.2914], ["O", "4e", 0.1108, 0.2227, 0.6461], ["O", "4e", 0.2557, 0.6352, 0.3843], ["O", "4e", 0.2814, 0.6529, 0.0821], ["O", "4e", 0.3767, 0.0567, 0.1812], ["O", "4e", 0.3802, 0.168, 0.9006], ["O", "4e", 0.4791, 0.1266, 0.6039]], "relaxed_in": "r²SCAN", "starting_structure": "a measured one from the Crystallography Open Database"}, "values": {"host_band_gap_eV": 4.8, "stable_charges": null, "transition_levels": [{"charges": "+2/+1", "above_valence_band_eV": 0.81, "below_conduction_band_eV": 3.99}, {"charges": "+1/-1", "above_valence_band_eV": null, "below_conduction_band_eV": null}], "formation_energy_with_fermi_level_at_valence_band_top_eV": {"+2": 0.12, "+1": null, "0": 2.49, "-1": 4.02}, "formation_energy_with_fermi_level_in_mid_gap_eV": 1.62, "growth_for_these_energies": {"favours_the_defect": "most", "chemical_potentials_from_elements_at_0_K_eV": {"Nb": -7.4, "Mo": -5.04}, "in_equilibrium_with": ["O₂ gas at 1000 K and 1 bar", "solid Y₂Mo₃O₁₂ (structure by analogy)", "solid Nb₁₂MoO₃₃ (structure by analogy)"]}, "unpaired_electrons": {"+2": 1, "+1": null, "-1": 0}, "capture_of_a_carrier": {"charge_before": 0, "captures": "electron", "zero_phonon_line_eV": 3.27, "relaxation_energy_eV": 1.29, "mean_phonon_energy_meV": 61, "huang_rhys_factor": 21.1, "classical_barrier_to_nonradiative_capture_eV": 0.75, "emission_peak_if_radiative_eV": 1.97, "emission_width_at_300_K_eV": 0.73}}, "ground_state": {"method": "r²SCAN", "program": "our DFT code", "energy_above_hull_meV_per_atom": 0, "magnetic_order": "none"}, "notes_on_the_results": {"notes": ["Charges from +3 to −1 were calculated, in a supercell of 84 atoms whose images lie 11.0 Å apart. There, at one mean-value k-point, away from Γ, VASP relaxed 19 defect structures with PBEsol, and then, with r²SCAN, the best at each charge that the defect held. A relaxation stops, often at its first step in the second functional, once it is predicted to gain under 4 meV more in the first or 8 meV in the second, and that gain is counted. One that runs out of steps may have up to 50 meV left. The size correction (after Kumagai and Oba) uses a static permittivity of 8.0 to 9.1 by axis. Of two sites it is on the one that is lowest at a charge of −1, by 0.32 eV in PBEsol. Its other charges were started only there, and on another site its levels may differ.", "Aligned by the mean electrostatic potential, HSE06's valence-band top lies 0.69 eV below r²SCAN's, and its conduction-band bottom 0.35 eV above r²SCAN's, whose gap is 3.76 eV with the supercell's settings. Unless it is said below, a deep level stays put while those edges move, so its depth changes by that edge's shift.", "The formation energies and levels are from single points in our DFT code with r²SCAN, at the same k-point, on the structures that VASP relaxed: the perfect cell's and the defect's at charges of +3, +2, +1, 0 and −1. The elements' energies are our DFT code's too, as the chemical potentials are. The structures, the spins, the orbitals that decide which states count and the relaxation that follows a capture are VASP's. So are r²SCAN's own gap and band edges above, and the energy by which the perfect crystal traps a carrier, which therefore compares only roughly with the energies here.", "At a charge of −1, it has 4 O at 1.83 to 1.99 Å, where Mo had 4 O at 1.74 to 1.87 Å. At a charge of +1, it has 5 O at 1.78 to 2.01 Å, where Mo had 4 O at 1.74 to 1.87 Å, and lies 0.5 Å off the site, and one O atom has moved 1.1 Å off its site, and two O have formed a bond of 1.52 Å. At a charge of +2, with one unpaired electron and 77% of the atoms' spin on two O, it has 5 O at 1.76 to 2.10 Å, where Mo had 4 O at 1.74 to 1.87 Å, and lies 0.6 Å off the site, and one O atom has moved 1.0 Å off its site, and two O have formed a bond of 1.36 Å.", "At a charge of 0 the defect can capture an electron from the conduction-band bottom, which frees 3.27 eV. The atoms then move, by 3.3 amu^½ Å in mass-weighted distance, and give 1.29 eV to phonons, so the emission peaks at 1.97 eV. Of that relaxation, 0.33 eV is the correction for the cell's size, mostly for the ions' polarisation beyond it. The motion and its forces are only those within the cell. By the forces that set off that motion, the phonons' mean energy is 61 meV, and so the Huang–Rhys factor is 21. That makes the band 0.66 eV wide at half its height in the cold, and 0.73 eV at 300 K. The two states' parabolas cross 0.75 eV up, which is the classical barrier to capture without light. Any error in HSE06's gap passes into these energies. This capture is at the level (0/−1), 1.53 eV above the valence-band top and 3.27 eV below the conduction-band bottom. That isn't among the levels above, since the state at a charge of 0 misses being stable by 0.01 eV where it comes nearest. In that state, with one unpaired electron and 67% of the atoms' spin on one O, it has 4 O at 1.81 to 1.98 Å, where Mo had 4 O at 1.74 to 1.87 Å. Stiff modes rule the phonons' mean energy, so the Huang–Rhys factor is a lower bound. This isn't the light of a transition within Nb's own d or f shells, which wasn't calculated. The electron is taken from its band's edge, though by this method it first traps itself in this crystal, by 0.68 eV, which would lower the zero-phonon line by as much. In our tests in GaN, this method's emission peaks were 0.15 to 0.9 eV too low.", "At a charge of +1 at least one starting structure didn't settle, or rearranged the whole cell, and is left out. Where Nb has a partly filled d or f shell, its levels are less sure, since r²SCAN misplaces such a shell.", "O₂ is taken as no richer than at 1000 K and 1 bar, and all else is at 0 K. With the Fermi level less than 0.78 eV below the conduction-band bottom its energy is below zero, so it would form until it had pushed the Fermi level back.", "By this method, the last hole at a charge of +2 is bound hardly more deeply, if at all, than one that traps itself in the perfect crystal, which gains 0.76 eV with its self-interaction avoided. So it may belong or pass to the host, and that charge may not be stable. This Nb has no valence electron left to give once the defect's charge is −1, so at +1 the further holes are on the host's atoms. Only the nearest neighbours are listed, so longer bonds may be left out. In such a compound of Mo, HSE06's gap may be too wide as well as too narrow, and the levels' depths err with it. The edges' error also passes into the formation energies of charged states, and of those with a shallow or localised carrier.", "With two or more holes, this defect may have a lower structure than the search found, since two O atoms can then bond, and not every pair was tried. So the values that this is likeliest to change aren't given, and the others are for the structures that were found."]}, "run_times": {"this_property": ["Our DFT code, r²SCAN single point, 7 runs: from 36 s (84 atoms, 1 k-point, charged cell) to 95 s (84 atoms, 1 k-point) on 4 vCPUs (Intel Xeon), summing to 7.3 min.", "Our DFT code, HSE06 single point with band energies (42 atoms, 12 k-points, bands at 2 k-points): 2.4 min on 32 vCPUs (AMD EPYC).", "Our DFT code, r²SCAN single point with band energies (42 atoms, 36 k-points, bands at 4 k-points): 15 s on 16 vCPUs (AMD EPYC).", "Our DFT code, r²SCAN DFPT Γ-point phonons, permittivity and Born charges with their ground state (42 atoms, 20 k-points, further k-points of its own for the field's response): 2.8 min on 16 vCPUs (AMD EPYC).", "pydefect, finite-size charge corrections, 21 runs: 2 to 4 s each on 4 vCPUs, summing to 52 s.", "Its runs, timed or not, include those on the perfect crystal, and any on an element, but not those behind its hull of competing phases."]}}